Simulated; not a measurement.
{"formula": "Na3Li(SO4)2·6H2O", "space_group": "R3c", "property": "the elastic constants, and the bulk, shear and Young's moduli", "method": {"name": "small strains, starting from the crystal as relaxed in vdW-DF3-opt2", "program": "VASP 6.6.1", "run_in": "vdW-DF3-opt2", "as_run": ["VASP strained the relaxed crystal, in vdW-DF3-opt2."], "in_general": "The cell is strained slightly along each independent direction, its atoms are relaxed, and the elastic constants are read from the stresses, in the ground state's own method and magnetic order. The moduli are Hill's means for a dense polycrystal at 0 K. They say how a perfect crystal gives at first, and nothing of when it yields or breaks. Our DFT code, VASP or ABINIT gives the forces and stresses, and our own scripts fit the constants to them. Outside our DFT code they also relax the atoms, and they correct VASP's stress for its cutoff."}, "notes": ["VASP strained the relaxed crystal, in vdW-DF3-opt2."], "structure": {"cell": {"a": 8.381, "c": 30.062}, "sites": [["Na", "18b", 0.0289, 0.2619, 0], ["Li", "6a", 0, 0, 0.2612], ["H", "18b", 0.0023, 0.3251, 0.8747], ["H", "18b", 0.0361, 0.4371, 0.4591], ["H", "18b", 0.1006, 0.3392, 0.4245], ["H", "18b", 0.1495, 0.4571, 0.24], ["S", "6a", 0, 0, 0.1491], ["S", "6a", 0, 0, 0.3984], ["O", "6a", 0, 0, 0.1978], ["O", "6a", 0, 0, 0.448], ["O", "18b", 0.0639, 0.1911, 0.3813], ["O", "18b", 0.1208, 0.4275, 0.2081], ["O", "18b", 0.1444, 0.4277, 0.4498], ["O", "18b", 0.1846, 0.4846, 0.2981]], "relaxed_in": "vdW-DF3-opt2", "starting_structure": "a calculated one from the Open Quantum Materials Database"}, "values": {"bulk_modulus_in_GPa": 34, "shear_modulus_in_GPa": 17, "Young's_modulus_in_GPa": 43}, "notes_on_the_results": {"notes": ["Elastic constants in GPa (atoms relaxed under strains of about 1%, x along a and y in the plane of a and b): C₁₁ = 58.7, C₁₂ = 22.8, C₁₃ = 21.3, C₃₃ = 58.8, C₄₄ = 15.0, C₁₄ = −2.6.", "A polycrystal, by Hill's mean: bulk modulus 34.1 GPa, shear modulus 16.7 GPa, Young's modulus 43.1 GPa, Poisson's ratio 0.29."]}, "run_times": {"this_calculation": ["The learned potential PET-OMat, finite-difference Hessian to precondition DFT's relaxation, 5 runs (64 atoms): 20 to 35 s each on 4 vCPUs, summing to 2.5 min.", "VASP, vdW-DF3-opt2 relaxation in a fixed cell for the elastic constants, 5 runs (64 atoms, 36 k-points): from 5.7 min (2 steps) to 18 min (4 steps) on 32 vCPUs (Intel Xeon), summing to 66 min.", "Together these used 35 vCPU-hours."]}}